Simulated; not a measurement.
{"material": "amorphous Si₇₄Ge₁₆Sr₁₀ oxide", "family": "silicate glasses and oxynitrides", "design": {"base": "Si", "second": "Sr", "second_percent": 10, "third": "Ge", "third_percent": 16, "fourth": null, "fourth_percent": 0, "nitrogen": 0}, "nominal_atomic_percent": {"Ge": 5.52, "O": 65.52, "Si": 25.52, "Sr": 3.45}, "method": "One cell of this glass, which learned potentials quenched from the melt and DFT then relaxed. One cell's values scatter about the glass's. Springs kept the hot anions from pairing. So fast a quench leaves more disorder than a real glass has, and the composition may really crystallise or unmix. VASP then calculated the cells in r²SCAN+rVV10 at one k-point, without spin. A cell counts as relaxed if no force is over 0.15 eV/Å. A learned potential proposes how the ions follow a strain or a field, and directions in which it slides are pinned. That can leave one cell's modulus a fifth too high. The moduli are Voigt's averages, an upper bound. Neighbours are counted within 1.32 times the cation's usual distance to its three nearest anions, and their means are over the cations. The mean bond length averages each kind of bond's median. The formation energy is from the elements' crystals and molecules, whose runs had their own cutoff and k-meshes, with no correction. The electrons' responses are plain r²SCAN's. The spectrum is of independent electrons on a finer mesh, with the empty bands raised by HSE06's shift. Tauc's line is fitted where α is 30,000 to 200,000 per cm, and no gap is given where it ends well below the cells' lowest transitions. The index is at 633 nm, from ε∞ in a finite field, with that spectrum's dispersion.", "check_against_measurements": {"summary": "Against measurements on dense films and bulk glasses of oxides and oxynitrides, this method's mean error, and its root-mean-square error in a change, were: density 1% low and 5% (45 cases); Young's modulus 18% low and 21% (29 cases); index 1% high and 3% (34 cases); dielectric constant κ 3% low and 37% (76 cases); Tauc gap 13% low and 23% (31 cases, and 1 with no value). Over amorphous materials of all sorts, they were 1% high and 2% for 50 bond lengths, and 1% high and 13% for 53 coordination numbers. No formation energy or thermal conductivity was compared.", "properties": {"density": {"bar": "met", "least_change_taken_as_resolved": "12%"}, "Young's modulus": {"bar": "missed, with an error in a change of 21% (23% among films), against a bar of 11% and 64% for predicting no change", "least_change_taken_as_resolved": "26%"}, "refractive index": {"bar": "missed, with an error in a change of 4.1% among films, against a bar of 3.5% and 19% for predicting no change", "least_change_taken_as_resolved": "7%"}, "dielectric constant κ": {"bar": "missed, with an error in a change of 37% (45% among films), against a bar of 15% and 90% for predicting no change", "least_change_taken_as_resolved": "57%"}, "Tauc gap": {"bar": "missed, with an error in a change of 23%, against a bar of 9% and 39% for predicting no change", "least_change_taken_as_resolved": "26%"}, "mean bond length": {"bar": "missed, with an error in a change of 2.7% among films, against a bar of 2% and 22% for predicting no change", "least_change_taken_as_resolved": "4%"}, "mean coordination number": {"bar": "missed, with an error in a change of 13% (15% among films), against a bar of 10% and 69% for predicting no change", "least_change_taken_as_resolved": "17%"}}}, "atoms_in_the_cell": {"Ge": 5, "O": 66, "Si": 26, "Sr": 4}, "density_g_per_cm3": 2.873, "youngs_modulus_gpa": 69.599, "mean_coordination": 4.2, "mean_bond_length_angstrom": 1.782, "formation_energy_ev_per_atom": -2.82, "static_dielectric_constant": 5.656, "refractive_index": 1.552, "tauc_gap_ev": 5.504, "bulk_modulus_gpa": 49.46, "shear_modulus_gpa": 27.499, "electronic_dielectric_constant": 2.376, "hse06_gap_between_levels_at_gamma_ev": 5.109, "failures": [], "structure_from_the_learned_potential": {"cubic_cell_side_angstrom": 11.323, "positions_angstrom": {"Ge": [[4.057, 3.391, 0.313], [11.137, 3.418, 6.065], [5.732, 6.146, 4.599], [5.368, 7.5, 6.913], [4.371, 3.178, 8.572]], "O": [[5.895, 6.282, 2.885], [6.979, 1.747, 1.857], [7.684, 1.2, 4.767], [10.07, 7.719, 0.831], [2.699, 2.923, 8.228], [0.844, 10.966, 10.846], [1.277, 10.45, 4.936], [0.749, 2.986, 4.691], [0.118, 7.048, 10.077], [6.647, 8.732, 1.62], [8.332, 3.611, 3.49], [9.846, 0.301, 0.461], [2.3, 0.25, 1.62], [4.48, 4.121, 10.076], [10.603, 4.954, 2.833], [6.637, 6.513, 6.119], [0.375, 2.482, 9.049], [10.18, 9.447, 10.229], [8.611, 6.156, 3.977], [3.012, 9.197, 9.36], [9.3, 7.916, 5.802], [0.909, 5.488, 0.775], [8.818, 7.392, 9.66], [6.523, 7.611, 8.404], [9.279, 2.709, 1.298], [0.996, 0.359, 7.396], [8.408, 9.367, 7.781], [5.917, 10.906, 0.595], [2.171, 9.21, 6.94], [6.036, 6.351, 0.217], [9.812, 4.366, 5.417], [7.175, 1.412, 10.522], [2.601, 2.438, 3.012], [10.934, 9.591, 6.985], [3.859, 7.163, 7.859], [10.249, 0.417, 9.102], [7.244, 9.35, 10.281], [7.123, 4.341, 1.335], [9.073, 10.476, 5.347], [4.449, 7.21, 5.201], [4.852, 8.634, 11.03], [2.7, 6.941, 10.75], [10.353, 2.056, 6.869], [3.158, 3.901, 5.204], [0.655, 7.258, 2.658], [7.419, 0.901, 7.772], [4.83, 1.859, 0.444], [5.076, 2.08, 5.884], [5.165, 1.67, 8.829], [0.679, 4.36, 7.237], [5.695, 4.389, 4.806], [5.232, 9.897, 3.743], [7.239, 8.302, 4.154], [9.794, 0.765, 3.132], [4.847, 4.273, 7.275], [2.409, 2.811, 0.447], [0.307, 9.715, 1.819], [1.514, 4.861, 9.658], [7.234, 3.338, 8.689], [7.766, 10.545, 3.044], [1.827, 4.972, 3.245], [4.786, 9.274, 7.076], [2.528, 9.189, 0.669], [4.494, 4.546, 1.526], [0.324, 1.893, 1.667], [9.751, 8.473, 3.285]], "Si": [[1.925, 1.838, 1.668], [7.874, 3.088, 1.999], [1.481, 10.387, 0.891], [3.393, 8.742, 7.861], [8.737, 7.73, 4.306], [5.89, 5.453, 1.479], [4.644, 3.578, 5.765], [1.34, 3.694, 8.583], [0.67, 5.646, 2.357], [9.394, 4.764, 3.879], [6.192, 9.363, 0.208], [6.268, 1.142, 0.509], [9.428, 9.389, 6.492], [2.118, 3.579, 4.041], [10.123, 1.372, 1.663], [1.0, 10.297, 6.473], [10.842, 8.33, 2.132], [6.852, 1.79, 8.95], [6.606, 9.422, 3.103], [7.741, 8.506, 8.987], [3.303, 8.45, 10.771], [10.126, 7.875, 10.534], [11.173, 1.272, 8.097], [10.57, 10.983, 10.489], [8.605, 0.135, 4.079], [1.317, 6.103, 10.651]], "Sr": [[3.034, 9.055, 4.119], [5.995, 11.277, 6.067], [7.7, 2.949, 6.252], [6.762, 5.447, 9.589]]}}, "structure_relaxed_by_dft": {"cubic_cell_side_angstrom": 11.305, "positions_angstrom": {"Ge": [[4.053, 3.396, 0.302], [11.123, 3.406, 6.048], [5.752, 6.156, 4.581], [5.363, 7.479, 6.911], [4.394, 3.167, 8.536]], "O": [[5.906, 6.277, 2.864], [6.993, 1.713, 1.86], [7.645, 1.192, 4.765], [10.05, 7.696, 0.838], [2.715, 2.912, 8.197], [0.843, 10.97, 10.832], [1.242, 10.453, 4.897], [0.747, 2.964, 4.669], [0.131, 7.039, 10.064], [6.634, 8.711, 1.63], [8.306, 3.606, 3.478], [9.825, 0.302, 0.473], [2.308, 0.238, 1.622], [4.491, 4.114, 10.046], [10.573, 4.958, 2.829], [6.647, 6.49, 6.119], [0.38, 2.483, 9.024], [10.173, 9.431, 10.225], [8.571, 6.144, 3.992], [2.97, 9.174, 9.338], [9.279, 7.91, 5.813], [0.901, 5.465, 0.768], [8.809, 7.371, 9.652], [6.511, 7.59, 8.398], [9.269, 2.722, 1.283], [0.997, 0.378, 7.369], [8.407, 9.351, 7.79], [5.883, 10.877, 0.605], [2.202, 9.245, 6.889], [6.056, 6.357, 0.194], [9.795, 4.357, 5.408], [7.168, 1.371, 10.506], [2.624, 2.429, 3.003], [10.934, 9.576, 6.987], [3.833, 7.152, 7.837], [10.225, 0.42, 9.089], [7.234, 9.33, 10.277], [7.078, 4.307, 1.311], [9.076, 10.47, 5.349], [4.469, 7.224, 5.187], [4.831, 8.624, 11.009], [2.711, 6.907, 10.737], [10.32, 2.051, 6.855], [3.148, 3.902, 5.203], [0.656, 7.248, 2.653], [7.401, 0.856, 7.749], [4.841, 1.876, 0.469], [5.072, 2.113, 5.928], [5.148, 1.64, 8.834], [0.69, 4.355, 7.211], [5.688, 4.394, 4.778], [5.218, 9.906, 3.74], [7.208, 8.291, 4.169], [9.77, 0.793, 3.141], [4.845, 4.318, 7.266], [2.407, 2.793, 0.43], [0.289, 9.709, 1.82], [1.523, 4.845, 9.636], [7.193, 3.3, 8.67], [7.773, 10.514, 3.042], [1.825, 4.956, 3.234], [4.804, 9.265, 7.098], [2.49, 9.151, 0.656], [4.461, 4.579, 1.505], [0.333, 1.887, 1.676], [9.732, 8.451, 3.298]], "Si": [[1.935, 1.829, 1.662], [7.855, 3.077, 1.988], [1.472, 10.37, 0.892], [3.387, 8.739, 7.84], [8.711, 7.719, 4.32], [5.878, 5.456, 1.454], [4.64, 3.61, 5.761], [1.358, 3.685, 8.556], [0.666, 5.635, 2.35], [9.365, 4.759, 3.875], [6.176, 9.335, 0.216], [6.26, 1.123, 0.517], [9.421, 9.385, 6.501], [2.121, 3.564, 4.031], [10.109, 1.382, 1.667], [0.997, 10.302, 6.443], [10.817, 8.318, 2.138], [6.837, 1.742, 8.936], [6.592, 9.413, 3.105], [7.73, 8.484, 8.984], [3.285, 8.426, 10.745], [10.117, 7.859, 10.524], [11.148, 1.272, 8.081], [10.549, 10.972, 10.478], [8.59, 0.139, 4.084], [1.323, 6.079, 10.632]], "Sr": [[3.015, 9.064, 4.107], [5.932, 11.265, 6.034], [7.679, 2.938, 6.25], [6.789, 5.421, 9.567]]}}, "run_times": ["melt and quench on the learned potential PET-MAD-S 1.6 (with VASP's single points, to correct its pressure), 6 runs (99 to 102 atoms): 4,808 to 7,058 s each on 4 vCPUs (AMD EPYC).", "r²SCAN+rVV10 relaxation in VASP, 6 runs (99 to 102 atoms): 527 to 3,097 s each on 16 vCPUs (AMD EPYC, Intel Xeon).", "r²SCAN response to a field in VASP, 4 runs (99 to 102 atoms): 914 to 2,741 s each on 16 vCPUs (AMD EPYC, Intel Xeon).", "r²SCAN+rVV10 force constants in VASP, 4 runs (99 to 102 atoms): 1,252 to 1,494 s each on 16 vCPUs (AMD EPYC, Intel Xeon).", "r²SCAN+rVV10 elastic constants in VASP, 6 runs (99 to 102 atoms): 1,915 to 3,014 s each on 16 vCPUs (AMD EPYC, Intel Xeon).", "HSE06 levels in VASP, 4 runs (99 to 102 atoms): 180 to 227 s each on 16 vCPUs (AMD EPYC, Intel Xeon).", "r²SCAN optical spectrum in VASP, 4 runs (99 to 102 atoms): 408 to 935 s each on 16 vCPUs (AMD EPYC, Intel Xeon).", "r²SCAN response to a field in VASP (again, by damped steps, as the Born charges had missed their sum rule) (99 atoms): 2,896 s on 16 vCPUs (AMD EPYC)."]}